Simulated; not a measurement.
{"formula": "Ca2EuAsCl3", "space_group": "P4/mmm", "property": "electric field gradients and quadrupole couplings", "method": {"name": "r²SCAN+rVV10", "program": "dft", "known_error": "In our tests on 74 crystals, none a known magnet or with a U, 83 quadrupole couplings lay typically 10% from the measured ones, but small ones can be far off, and in four salts with nearly degenerate d orbitals Fe's Mössbauer splittings were mostly 1.6 to 3 times too large."}, "notes": ["The gradients are for atoms at rest. Vzz is the tensor's principal value of largest size. A coupling is the size of eQVzz/h, for the isotope's tabulated quadrupole moment Q (Stone, IAEA, INDC(NDS)-0833, 2021). A site's number counts its element's sites in the structure's order.", "Spin–orbit coupling is left out, which can move the gradients at and beside Eu. In our tests it moved some heavy elements' by next to nothing, and Bi's in Bi₂Se₃ by over half.", "We haven't compared a gradient at Eu with measurement, so the known error doesn't cover it.", "The gradients are those of the magnetic state, whose order, uneven filling of the orbitals or slight distortion can give a site a gradient or an asymmetry that the structure's symmetry forbids. Where it makes a site's atoms differ, the largest is given. An NQR line leaves out the hyperfine field of that order, which would split it.", "The remaining notes are on the crystal's structure and ground state.", "r²SCAN can make the volume of a compound of divalent Eu 5% too small."], "caution": "Some of these results are doubtful; see the notes after them.", "structure": {"cell": {"a": 5.759, "c": 5.87}, "sites": [["Ca", "2e", 0, 0.5, 0.5], ["Eu", "1a", 0, 0, 0], ["As", "1b", 0, 0, 0.5], ["Cl", "1d", 0.5, 0.5, 0.5], ["Cl", "2f", 0, 0.5, 0]], "relaxed_in": "r²SCAN+rVV10", "starting_structure": "a calculated one from the Open Quantum Materials Database"}, "values": {"sites": {"Ca": {"Vzz_1e21_V_per_m2": -5.2, "asymmetry": 0.1, "isotope": "43Ca", "quadrupole_coupling_size_MHz": 5.13, "highest_NQR_line_MHz": 1.1}, "Eu": {"Vzz_1e21_V_per_m2": -18.7, "asymmetry": 0.0, "isotope": "151Eu", "quadrupole_coupling_size_MHz": 409, "highest_NQR_line_MHz": 123}, "As": {"Vzz_1e21_V_per_m2": -3.04, "asymmetry": 0.0, "isotope": "75As", "quadrupole_coupling_size_MHz": 22.9, "highest_NQR_line_MHz": 11.4}, "Cl1": {"Vzz_1e21_V_per_m2": -5.05, "asymmetry": 0.0, "Vzz_axis": "along c", "isotope": "35Cl", "quadrupole_coupling_size_MHz": 9.97, "highest_NQR_line_MHz": 4.98}, "Cl2": {"Vzz_1e21_V_per_m2": -4.51, "asymmetry": 0.54, "Vzz_axis": "at right angles to c", "isotope": "35Cl", "quadrupole_coupling_size_MHz": 8.9, "highest_NQR_line_MHz": 4.66}}}, "ground_state": {"method": "r²SCAN+rVV10", "program": "dft", "energy_above_hull_meV_per_atom": 22, "magnetic_order": "ferromagnetic", "kind_of_order_is_decided_in_this_method": false}, "notes_on_the_results": {"notes": ["By Löwdin's projections, Cl1's p orbital along the axis of Vzz holds 1.90 electrons, and the two across it 1.82 each on average; Cl2's p orbital along the axis of Vzz holds 1.88 electrons, and the two across it 1.80 each on average. These counts move charge from anions to cations, so they compare only between sites with like neighbours, and to about 0.03 electron. In our tests an imbalance of under 0.2 electron followed the gradient poorly.", "At Ca, Eu and As, a coarser mesh of k-points may change the gradient by up to a quarter, or by 0.04 × 10²¹ V/m² where it is small.", "The remaining notes are on the crystal's structure and ground state.", "The magnetic order is undecided, since the lowest states are too close to rank with confidence.", "The gap depends on the order: in r²SCAN+rVV10 and on the same k-points, another state, with opposed spins and no net moment, has a gap of 0.25 eV.", "r²SCAN puts europium's filled 4f states too high, which often closes a gap, and then makes its magnetic order unreliable. In that functional the crystal's electrons nearly fill whole bands, so the real one may well be a semiconductor.", "r²SCAN+rVV10 can choose the wrong magnetic order in a metal."]}, "run_times": {"this_property": ["r²SCAN+rVV10 single point with electric field gradients, 2 runs (7 atoms, spin-polarised): 35 s (972 k-points) and 78 s (2,016 k-points) on 16 vCPUs (Intel Xeon).", "r²SCAN+rVV10 single point (7 atoms, 432 k-points, spin-polarised): 27 s on 16 vCPUs (Intel Xeon).", "Together these used 37 vCPU-minutes."]}}